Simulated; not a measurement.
{"formula": "RbPdNpSe3", "space_group": "P2_1/m", "property": "magnetic ground state among collinear orders", "method": {"name": "r²SCAN+rVV10", "program": "dft", "known_error": "On compounds of Ce, Yb and the actinides in our tests, it told rightly whether a magnet has a net moment or is an antiferromagnet in 29 of 41, and gave moments to 30 of 43 that have no magnetic order."}, "notes": ["The moments are spins alone, and a site's is that within a sphere whose radius is about 0.4 of its atom's shortest bond.", "A label such as Se1 counts that element's sites, in the structure's order.", "The values with spin–orbit coupling rest on a further run, with no atom moved and the spins started along c. All the others leave it out. A small change in an actinide's spin doesn't show that the coupling matters little.", "A partly filled 5f shell has several states in r²SCAN, and a calculation can end in one that is up to 0.1 eV per atom above the lowest, with another gap and another ranking of the magnetic orders.", "The moments on neptunium are the spins alone, without the orbital moment, which opposes the spin and is usually as large or larger. The real moments on neptunium, and their order, may be quite different, or they may vanish.", "The fillings of the 5f orbitals in these states weren't compared, so some of the difference between them may not be a coupling of the spins.", "r²SCAN puts the filled 5f levels of neptunium too high and the empty ones too low, which can close a gap.", "r²SCAN+rVV10 can give a metal moments that are too large, or that the real one lacks, and can choose the wrong order."], "caution": "Some of these results are doubtful; see the notes after them.", "structure": {"cell": {"a": 8.996, "b": 4.225, "c": 9.677, "beta": 108.96}, "sites": [["Rb", "2e", 0.2078, 0.25, 0.248], ["Pd", "2e", 0.089, 0.25, 0.5812], ["Np", "2e", 0.6872, 0.25, 0.1548], ["Se", "2e", 0.1156, 0.25, 0.867], ["Se", "2e", 0.5334, 0.25, 0.8439], ["Se", "2e", 0.7897, 0.25, 0.4611]], "relaxed_in": "r²SCAN+rVV10", "starting_structure": "a calculated one from the Alexandria database"}, "values": {"magnetic_order": "antiferromagnetic", "kind_of_order_is_decided_in_this_method": true, "net_moment_μB_per_formula_unit": 0.0, "site_moments_μB": {"Pd": [0.07, -0.07], "Np": [3.13, -3.13], "Se1": [0.08, -0.08], "Se2": [0.09, -0.09], "Se3": [0.06, -0.06]}, "with_spin_orbit": {"sizes_of_spin_moments_μB": {"Np": 2.95}}, "without_it_on_the_same_k_points": {"sizes_of_spin_moments_μB": {"Np": 3.24}}, "list_of_orders": [{"order": "spins opposed in none of the Np–Np pairs at 4.21 Å, all at 7.48 Å and none at 7.52 Å", "energy_meV_per_magnetic_atom": -74}, {"order": "the ground state's order (spins opposed in none of the Np–Np pairs at 4.21 Å, all at 7.48 Å and all at 7.52 Å)", "energy_meV_per_magnetic_atom": -72}, {"order": "spins opposed in half of the Np–Np pairs at 4.21 Å, all at 7.48 Å and all at 7.52 Å", "energy_meV_per_magnetic_atom": -60}, {"order": "spins opposed in half of the Np–Np pairs at 4.21 Å, all at 7.48 Å and none at 7.52 Å", "energy_meV_per_magnetic_atom": -59}, {"order": "parallel spins", "energy_meV_per_magnetic_atom": 0}]}, "ground_state": {"method": "r²SCAN+rVV10", "program": "dft", "energy_above_hull_meV_per_atom": 48}, "notes_on_the_results": {"notes": ["By their coarse meshes of k-points, the list's energies can be several meV off.", "Spins are parallel out to 7.34 Å, and opposed in all of the Np–Np pairs at 7.49 Å and in all at 7.51 Å. The spins form (100) layers 3.2 to 5.3 Å apart, two up and two down.", "This is the lowest state found from nine collinear starts. The list's distances and energies, per Np, are from rougher runs with fewer k-points, on the structure relaxed from parallel spins. With the two compared states relaxed and with the full k-points, this state lies 82 meV per Np below parallel spins. The order that is lowest in the list was relaxed too, and ended clearly higher. The list leaves out further states, from −59 up.", "Spin–orbit coupling takes the ground state's density of states at the Fermi level from 0.23 to 0.13 per eV per atom."]}}